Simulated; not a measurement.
{"material": "amorphous SiO₂/largely crystalline HfO₂ with an oxide layer of 75% Ge and 25% Al", "family": "dipole layers between amorphous silica and largely crystalline hafnia", "design": {"dopant": "Ge", "codopant": "Al", "share": 25}, "added_cations_1e14_per_cm2": {"Al": 1.81, "Ge": 5.44}, "method": "Learned potentials made this structure. NEP89 quenched the two films, and PET-MAD relaxed them, and then, with every mass set to 25 u, melted the middle of the stack at 5000 K, held it at 3200 K for 4.5 ps, cooled it to 1400 K in 9 ps and then to 100 K, and relaxed it. r²SCAN at 500 eV (PAW, Γ point, dipole correction) then relaxed it for up to 12 steps, towards 0.12 eV/Å. Atoms tagged 0 stayed where the potentials put them, and those tagged 2 moved as one body. The undoped stacks' and crystalline oxides' values were calculated beforehand in the DFT code, with the same PAW files. A threshold shift is the vacuum step of a blank, which is the same stack with a layer of HfO₂, less this stack's.", "check_against_measurements": "This method missed its check: for six elements, differences between mean shifts were 0.32 V off, where 0.25 was allowed and predicting no change gives 0.44. That supports a large change's direction, and not its size. The other quantities are unchecked. Measured with Al alone, in other stacks: +40 mV for each 10¹⁴/cm² (Suarez-Segovia et al., IEEE Electron Device Letters), and +0.12 V for 0.56 nm of its oxide (Zheng et al., IEEE Transactions on Electron Devices, 2022). No measured shift was compared for Ge.", "limits": "There is no silicon channel, gate metal or fixed charge, and the layer was put at the interface by hand. The potentials have no explicit long-range electrostatics. PET-MAD's energies favour large dipoles more than r²SCAN's do, so it probably exaggerates differences between layers. The slab's free faces can set its gap. The melt's height is fixed by an assumed volume for each oxide, which the added thickness mostly repeats.", "note": "This is one small glass. Its step scatters from glass to glass by 0.6 to 1.2 V, depending on the layer, so only the mean of many is a prediction. A state's shares are as the DFT code divides it among the atoms, and another division would give other shares.", "zero_of_the_shifts": "The blank only adds HfO₂ to HfO₂, which should shift nothing, yet its vacuum step lies 0.26 ± 0.05 V from that of the stack with no layer, for an unknown cause. So the zero of these shifts is unsure by about that much, and those from the blank were mostly more negative than the measured ones.", "threshold_shift_of_all_cells_V": {"mean": 0.017, "standard_error": 0.077, "cells": 126, "mean_from_the_stack_with_no_layer": 0.277}, "r2SCAN": {"vacuum_step_hafnia_less_silica_eV": -0.756, "slab_gap_eV": 3.728, "highest_filled_state_shares": {"Si": 0.0, "O": 0.95, "Hf": 0.04, "Al": 0.01, "Ge": 0.01}, "lowest_empty_state_shares": {"Si": 0.06, "O": 0.56, "Hf": 0.06, "Al": 0.0, "Ge": 0.31}, "threshold_shift_V": -0.484, "largest_force_left_eV_per_angstrom": 0.097, "dopants": {"Al": {"effective_coordination_number": 4.27, "oxygen_bond_angstrom": 1.798, "share_of_its_oxygens_on_Si": 0.11, "share_of_its_oxygens_on_Hf": 0.56}, "Ge": {"effective_coordination_number": 3.94, "oxygen_bond_angstrom": 1.767, "share_of_its_oxygens_on_Si": 0.33, "share_of_its_oxygens_on_Hf": 0.43}}, "Si_O_Si_bridges": 42, "oxygens_on_one_Si": 12, "O_O_bonds": 0}, "structure_from_the_learned_potentials": {"cell_angstrom": [10.5, 10.5, 29.0], "elements": "Si Si O O O O Si Si O Si Si Si O O Si O O O O O Si Si Si O Si Si O O Si Si O Si O O O O O Si Si O O O O O O O O O O O Si O Si O O O Si O O O Si O O O O O O O O Si Si O O O O O Hf Hf Hf O O O Hf O O O O O Hf O Hf O Hf O O O O Hf O O Hf O Hf Hf Hf O O Hf Hf O Hf O O O O O Hf O O O O O Hf Hf Hf O Hf O Hf O O O O O O Hf O O O O O Hf O Hf Al O Al O Ge Ge O O O O Ge O O Ge O O O O Ge O O O Ge", "tags": "11101110100010000010101010011111000100001110011001001010010111100110010111211111121212222121212112221222111211222212111221212112221111222222112111111111111111111111111", "positions_angstrom": [[2.36, 2.477, 18.975], [8.067, 1.059, 9.15], [1.775, 5.62, 9.452], [2.651, 1.291, 7.213], [5.659, 10.185, 12.069], [9.198, 0.604, 10.187], [4.218, 9.438, 12.33], [8.625, 1.405, 6.104], [4.705, 5.17, 12.715], [2.862, 2.906, 7.144], [1.826, 6.92, 8.497], [10.411, 3.842, 6.054], [4.459, 7.834, 12.125], [6.499, 3.457, 7.377], [7.624, 4.631, 7.421], [4.256, 3.054, 6.222], [7.015, 5.874, 6.597], [8.949, 10.359, 5.681], [9.305, 6.53, 11.983], [7.37, 8.236, 5.556], [0.131, 0.444, 10.894], [3.783, 0.12, 7.251], [3.019, 4.656, 9.81], [3.461, 9.398, 6.22], [7.914, 7.411, 11.684], [7.291, 8.768, 8.762], [8.755, 1.414, 7.747], [6.721, 4.238, 14.029], [10.035, 3.181, 11.79], [7.717, 3.772, 10.113], [0.39, 1.857, 11.691], [3.998, 6.339, 11.834], [2.096, 7.242, 5.35], [6.136, 8.044, 7.872], [7.091, 1.838, 5.618], [2.458, 6.11, 12.338], [9.135, 4.276, 6.967], [0.604, 6.722, 5.838], [6.324, 7.329, 6.408], [3.176, 3.6, 8.602], [2.376, 3.814, 13.857], [3.592, 9.92, 13.739], [7.199, 2.312, 9.658], [7.843, 4.937, 8.985], [9.776, 2.42, 5.472], [7.605, 7.895, 10.146], [1.754, 8.269, 9.393], [1.421, 3.504, 6.637], [3.222, 7.095, 7.673], [9.296, 3.529, 10.429], [3.409, 7.758, 6.195], [8.639, 8.682, 7.803], [6.298, 4.934, 12.671], [4.869, 7.239, 5.686], [3.145, 9.787, 11.195], [10.0, 7.893, 5.573], [8.78, 8.806, 6.154], [0.023, 9.764, 11.994], [7.026, 10.352, 9.01], [6.83, 6.439, 12.365], [2.178, 4.513, 12.462], [6.773, 4.127, 11.348], [2.735, 3.753, 11.139], [5.224, 0.85, 7.026], [3.758, 9.966, 8.712], [0.539, 4.504, 12.126], [4.154, 5.77, 10.28], [0.204, 5.249, 5.217], [0.657, 6.54, 7.455], [2.511, 9.673, 9.735], [5.748, 2.313, 6.505], [1.281, 0.242, 9.779], [6.241, 4.82, 17.96], [6.348, 2.592, 20.172], [7.91, 2.544, 23.777], [6.391, 1.134, 17.971], [2.676, 3.504, 15.784], [5.286, 4.292, 19.649], [7.476, 6.651, 18.275], [3.818, 9.903, 19.423], [8.385, 5.666, 16.857], [2.66, 6.049, 23.771], [10.198, 7.635, 19.713], [10.352, 2.547, 23.72], [2.748, 5.578, 16.287], [7.912, 6.043, 23.772], [2.653, 9.548, 23.775], [10.306, 7.8, 21.763], [9.056, 7.796, 23.35], [0.21, 4.83, 17.805], [6.47, 9.544, 22.25], [1.158, 2.902, 20.022], [9.057, 0.793, 23.352], [8.896, 5.894, 19.667], [7.583, 4.291, 21.96], [0.998, 5.936, 20.037], [0.649, 2.674, 16.015], [3.804, 0.796, 23.35], [5.056, 0.794, 21.765], [7.585, 0.792, 21.964], [4.774, 5.674, 16.766], [5.056, 7.794, 21.763], [3.804, 7.797, 23.347], [3.806, 4.296, 23.352], [2.039, 9.538, 18.393], [6.175, 9.504, 20.121], [2.411, 3.612, 17.825], [1.22, 6.049, 22.244], [9.448, 4.17, 16.35], [0.93, 9.302, 20.02], [6.47, 6.043, 22.249], [7.584, 7.796, 21.962], [5.056, 4.295, 21.767], [10.307, 0.796, 21.764], [8.65, 8.339, 18.779], [10.353, 6.048, 23.717], [1.975, 5.948, 18.141], [2.047, 1.055, 18.353], [3.893, 2.504, 19.582], [2.334, 7.8, 21.956], [2.335, 0.799, 21.959], [5.31, 6.905, 15.44], [6.469, 2.542, 22.25], [9.388, 8.956, 16.771], [1.217, 9.549, 22.245], [7.745, 2.814, 16.081], [5.31, 0.827, 19.634], [10.348, 9.549, 23.72], [1.221, 2.548, 22.247], [2.659, 2.548, 23.776], [0.483, 0.741, 14.166], [8.007, 8.723, 12.593], [8.942, 2.966, 18.351], [5.585, 7.51, 17.913], [5.095, 9.544, 23.718], [9.057, 4.293, 23.348], [5.101, 2.544, 23.724], [5.102, 6.048, 23.723], [7.905, 9.545, 23.783], [2.335, 4.298, 21.96], [6.158, 6.181, 20.133], [10.027, 4.224, 19.607], [10.307, 4.294, 21.762], [4.749, 8.039, 19.657], [5.846, 8.438, 16.124], [4.468, 9.649, 16.509], [6.173, 3.024, 15.151], [9.682, 8.844, 14.796], [7.946, 1.712, 17.503], [9.81, 10.076, 13.59], [6.112, 9.518, 14.679], [8.953, 0.37, 17.063], [9.033, 3.61, 13.0], [2.911, 1.374, 15.594], [6.95, 9.984, 13.244], [4.718, 3.79, 15.915], [7.563, 8.194, 16.586], [4.423, 0.2, 15.105], [0.955, 9.984, 16.648], [0.553, 7.728, 17.829], [5.479, 1.518, 14.649], [8.306, 0.577, 13.463], [1.138, 0.97, 15.742], [10.104, 5.355, 14.799], [2.975, 7.717, 18.606], [3.833, 5.44, 18.844], [9.665, 5.297, 13.169]]}, "structure_after_r2SCAN": {"cell_angstrom": [10.5, 10.5, 29.0], "elements": "Si Si O O O O Si Si O Si Si Si O O Si O O O O O Si Si Si O Si Si O O Si Si O Si O O O O O Si Si O O O O O O O O O O O Si O Si O O O Si O O O Si O O O O O O O O Si Si O O O O O Hf Hf Hf O O O Hf O O O O O Hf O Hf O Hf O O O O Hf O O Hf O Hf Hf Hf O O Hf Hf O Hf O O O O O Hf O O O O O Hf Hf Hf O Hf O Hf O O O O O O Hf O O O O O Hf O Hf Al O Al O Ge Ge O O O O Ge O O Ge O O O O Ge O O O Ge", "tags": "11101110100010000010101010011111000100001110011001001010010111100110010111211111121212222121212112221222111211222212111221212112221111222222112111111111111111111111111", "positions_angstrom": [[2.556, 2.742, 19.001], [8.099, 1.044, 9.167], [1.817, 5.623, 9.453], [2.651, 1.291, 7.213], [5.791, 10.292, 12.021], [9.256, 0.578, 10.174], [4.359, 9.534, 12.302], [8.625, 1.405, 6.104], [4.853, 5.307, 12.668], [2.862, 2.906, 7.144], [1.826, 6.92, 8.497], [10.411, 3.842, 6.054], [4.635, 7.927, 12.072], [6.499, 3.457, 7.377], [7.624, 4.631, 7.421], [4.256, 3.054, 6.222], [7.015, 5.874, 6.597], [8.949, 10.359, 5.681], [9.494, 6.681, 11.929], [7.37, 8.236, 5.556], [0.195, 0.514, 10.893], [3.783, 0.12, 7.251], [3.095, 4.694, 9.795], [3.461, 9.398, 6.22], [8.059, 7.504, 11.669], [7.291, 8.768, 8.762], [8.755, 1.414, 7.747], [6.84, 4.365, 14.052], [10.136, 3.31, 11.781], [7.786, 3.798, 10.135], [0.44, 1.958, 11.636], [4.132, 6.443, 11.766], [2.096, 7.242, 5.35], [6.136, 8.044, 7.872], [7.091, 1.838, 5.618], [2.596, 6.227, 12.277], [9.135, 4.276, 6.967], [0.604, 6.722, 5.838], [6.324, 7.329, 6.408], [3.176, 3.6, 8.602], [2.545, 4.009, 13.879], [3.771, 10.061, 13.716], [7.288, 2.322, 9.706], [7.843, 4.937, 8.985], [9.776, 2.42, 5.472], [7.653, 7.924, 10.137], [1.765, 8.275, 9.397], [1.421, 3.504, 6.637], [3.222, 7.095, 7.673], [9.38, 3.636, 10.422], [3.409, 7.758, 6.195], [8.639, 8.682, 7.803], [6.436, 5.023, 12.678], [4.869, 7.239, 5.686], [3.222, 9.806, 11.202], [10.0, 7.893, 5.573], [8.78, 8.806, 6.154], [0.163, 9.891, 12.05], [7.026, 10.352, 9.01], [7.048, 6.492, 12.39], [2.321, 4.632, 12.457], [6.853, 4.165, 11.369], [2.87, 3.829, 11.157], [5.224, 0.85, 7.026], [3.758, 9.966, 8.712], [0.682, 4.603, 12.119], [4.234, 5.835, 10.215], [0.204, 5.249, 5.217], [0.657, 6.54, 7.455], [2.54, 9.672, 9.762], [5.748, 2.313, 6.505], [1.344, 0.276, 9.786], [6.461, 5.079, 17.998], [6.549, 2.883, 20.2], [8.111, 2.85, 23.803], [6.604, 1.416, 18.002], [2.877, 3.736, 15.817], [5.49, 4.574, 19.682], [7.687, 6.924, 18.286], [4.043, 10.185, 19.392], [8.607, 5.928, 16.879], [2.862, 6.355, 23.796], [10.408, 7.919, 19.74], [10.553, 2.853, 23.746], [2.967, 5.81, 16.299], [8.113, 6.349, 23.798], [2.855, 9.854, 23.8], [10.507, 8.106, 21.789], [9.258, 8.102, 23.375], [0.413, 5.094, 17.82], [6.671, 9.85, 22.275], [1.369, 3.191, 20.051], [9.259, 1.099, 23.378], [9.102, 6.175, 19.673], [7.784, 4.597, 21.986], [1.204, 6.214, 20.053], [0.856, 2.92, 16.041], [4.005, 1.102, 23.376], [5.257, 1.1, 21.791], [7.786, 1.098, 21.989], [4.991, 5.884, 16.782], [5.258, 8.1, 21.789], [4.005, 8.103, 23.372], [4.008, 4.602, 23.377], [2.255, 9.803, 18.409], [6.382, 9.799, 20.142], [2.603, 3.863, 17.842], [1.422, 6.355, 22.269], [9.648, 4.42, 16.375], [1.148, 9.581, 20.032], [6.671, 6.349, 22.274], [7.785, 8.102, 21.987], [5.257, 4.601, 21.792], [10.509, 1.102, 21.79], [8.862, 8.62, 18.812], [10.554, 6.354, 23.743], [2.181, 6.219, 18.152], [2.23, 1.32, 18.377], [4.087, 2.773, 19.611], [2.535, 8.106, 21.981], [2.536, 1.105, 21.984], [5.588, 7.075, 15.453], [6.67, 2.848, 22.276], [9.598, 9.219, 16.821], [1.419, 9.855, 22.27], [7.944, 3.056, 16.116], [5.51, 1.112, 19.659], [10.549, 9.855, 23.745], [1.422, 2.854, 22.272], [2.86, 2.854, 23.801], [0.609, 1.001, 14.184], [8.13, 8.828, 12.55], [9.161, 3.228, 18.39], [5.772, 7.756, 17.916], [5.296, 9.85, 23.743], [9.258, 4.599, 23.373], [5.302, 2.85, 23.749], [5.304, 6.354, 23.749], [8.107, 9.851, 23.808], [2.536, 4.604, 21.986], [6.35, 6.487, 20.151], [10.234, 4.512, 19.637], [10.508, 4.6, 21.787], [4.981, 8.323, 19.672], [6.057, 8.644, 16.12], [4.66, 9.836, 16.485], [6.348, 3.176, 15.204], [9.82, 9.082, 14.835], [8.169, 1.976, 17.549], [9.969, 10.296, 13.628], [6.291, 9.671, 14.64], [9.171, 0.638, 17.096], [9.153, 3.784, 12.99], [3.099, 1.575, 15.566], [7.102, 10.104, 13.187], [4.916, 3.963, 15.979], [7.768, 8.456, 16.63], [4.588, 0.379, 15.079], [1.152, 10.238, 16.659], [0.75, 7.995, 17.849], [5.664, 1.686, 14.659], [8.441, 0.724, 13.387], [1.322, 1.219, 15.743], [10.278, 5.547, 14.76], [3.175, 7.97, 18.678], [4.034, 5.671, 18.838], [9.82, 5.458, 13.136]]}, "run_times": ["melt and quench of 2 cells with the learned potential PET-MAD, 64 runs (167 atoms): 1,915 to 5,042 s each on 4 vCPUs (AMD EPYC, Intel Xeon).", "r²SCAN relaxation, 128 runs (167 atoms): 102 to 1,306 s each on 16 vCPUs (AMD EPYC, Intel Xeon).", "HSE06 single point, 4 runs (167 atoms): 376 to 426 s each on 16 vCPUs (AMD EPYC)."]}